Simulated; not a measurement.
{"formula": "Y2PdPtIn4", "space_group": "Amm2", "property": "plasma frequency and Fermi velocity", "method": {"name": "r²SCAN", "program": "The DFT code and BoltzTraP2 26.3.1", "known_error": "In our tests on 28 metals, its plasma frequencies missed the measured ones by 13% in the median and were mostly too high, most of all in the magnets Fe and FeSn, at 1.7 and 2.6 times the measured."}, "notes": ["BoltzTraP2 interpolated the bands from 505 irreducible k-points. The sums over the Fermi surface are at 300 K, without spin–orbit coupling. The plasma frequency is Drude's, unscreened. All electrons are taken to have one mean free path λ, which isn't calculated. Correlations that make electrons heavier are left out."], "values": {"plasma_frequency_eV": 3.77, "rms_fermi_velocity_1e5_m_per_s": 5.61, "resistivity_times_mean_free_path_1e-16_ohm_m2": 21.0, "lowest_plasma_frequency_eV": 2.91, "highest_plasma_frequency_eV": 4.52, "resistivity_times_mean_free_path_along_best_axis_1e-16_ohm_m2": 14.8, "resistivity_times_mean_free_path_along_worst_axis_1e-16_ohm_m2": 32.5}, "structure": {"cell": {"a": 7.452, "b": 4.471, "c": 10.561}, "sites": [["Y", "2a", 0, 0, 0], ["Y", "2b", 0.5, 0, 0.1482], ["Pd", "2a", 0, 0, 0.2834], ["Pt", "2b", 0.5, 0, 0.8632], ["In", "4c", 0.1998, 0, 0.7107], ["In", "4c", 0.2984, 0, 0.4356]], "relaxed_in": "r²SCAN", "starting_structure": "a calculated one from the Open Quantum Materials Database"}, "ground_state": {"method": "r²SCAN", "program": "dft", "energy_above_hull_meV_per_atom": 9, "magnetic_order": "none"}, "notes_on_the_results": {"notes": ["The plasma frequency is 4.52 eV along b, 3.72 along c and 2.91 along a, with a root mean square of 3.77. On their own k-mesh, these sums have 0.38 states per eV and atom at the Fermi level.", "The resistivity times λ is 14.8 × 10⁻¹⁶ Ω m² along b, 22.4 along c and 32.5 along a, with a harmonic mean of 21.0."]}, "run_times": {"this_property": ["r²SCAN single point with band energies (8 atoms, 240 k-points, bands at 90 k-points): 23 s on 4 vCPUs (AMD EPYC).", "r²SCAN single point with band energies, 4 runs (8 atoms, 240 k-points): from 20 s (bands at 228 k-points) to 27 s (bands at 320 k-points) on 16 vCPUs (AMD EPYC), summing to 90 s.", "BoltzTraP2, band interpolation and Boltzmann transport, 3 runs (8 atoms, 5 bands): from 4 s (90 irreducible k-points) to 6 s (228 irreducible k-points) on 4 vCPUs (AMD EPYC), summing to 15 s.", "Together these used 27 vCPU-minutes."]}}